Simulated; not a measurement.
{"formula": "Au7As", "space_group": "Fm-3m", "property": "plasma frequency and Fermi velocity", "method": {"name": "r²SCAN", "program": "The DFT code and BoltzTraP2 26.3.1", "known_error": "In our tests on 28 metals, its plasma frequencies missed the measured ones by 13% in the median and were mostly too high, most of all in the magnets Fe and FeSn, at 1.7 and 2.6 times the measured."}, "notes": ["BoltzTraP2 interpolated the bands from 328 irreducible k-points. The sums over the Fermi surface are at 300 K, without spin–orbit coupling. The plasma frequency is Drude's, unscreened. All electrons are taken to have one mean free path λ, which isn't calculated. Correlations that make electrons heavier are left out."], "values": {"plasma_frequency_eV": 5.83, "rms_fermi_velocity_1e5_m_per_s": 8.56, "resistivity_times_mean_free_path_1e-16_ohm_m2": 12.8}, "structure": {"cell": {"a": 8.282}, "sites": [["Au", "4a", 0, 0, 0], ["Au", "24d", 0, 0.25, 0.25], ["As", "4b", 0.5, 0.5, 0.5]], "relaxed_in": "r²SCAN", "starting_structure": "a calculated one from the Alexandria database"}, "ground_state": {"method": "r²SCAN", "program": "dft", "energy_above_hull_meV_per_atom": 130, "magnetic_order": "none"}, "notes_on_the_results": {"notes": ["On their own k-mesh, these sums have 0.32 states per eV and atom at the Fermi level."]}, "run_times": {"this_property": ["r²SCAN single point with band energies, 3 runs (8 atoms, 7×7×7 k-mesh): from 11 s (bands at 29 k-points) to 16 s (bands at 145 k-points) on 4 vCPUs (Intel Xeon), summing to 41 s.", "r²SCAN single point with band energies, 4 runs (8 atoms, 7×7×7 k-mesh): from 8 s to 18 s (both of those: bands at 320 k-points) on 16 vCPUs, summing to 56 s.", "BoltzTraP2, band interpolation and Boltzmann transport, 4 runs (8 atoms, 3 bands): from 6 s (29 irreducible k-points) to 8 s (145 irreducible k-points) on 4 vCPUs (AMD EPYC), summing to 27 s.", "Together these used 19 vCPU-minutes."]}}